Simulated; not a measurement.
{"formula": "Zr2MnAg", "space_group": "P4/mmm", "property": "magnetic moments under pressure", "method": {"name": "r²SCAN, from cells of slightly less and more volume with the shape and atoms relaxed, at 0 K", "program": "dft", "known_error": "In our tests of r²SCAN on three strongly magnetic metals, the net moment's fall with pressure was within 12% of the measured one in two of them, but three times too small in YFe₂, and in 29 crystals whose d ln m/d ln V was 1 or more, another meta-GGA found no magnetic order in half, and typically differed by a factor of two in the rest."}, "notes": ["The remaining notes are on the crystal's structure and ground state.", "r²SCAN can give a metal moments that are too large, or that the real one lacks, and can choose the wrong order."], "values": {"log_moment_slope_with_log_volume": 1.11, "hydrostatic_bulk_modulus_GPa": 94.4}, "structure": {"cell": {"a": 3.084, "c": 8.142}, "sites": [["Zr", "2g", 0, 0, 0.2365], ["Mn", "1c", 0.5, 0.5, 0], ["Ag", "1d", 0.5, 0.5, 0.5]], "relaxed_in": "r²SCAN", "starting_structure": "a calculated one from the Alexandria database"}, "ground_state": {"method": "r²SCAN", "program": "dft", "energy_above_hull_meV_per_atom": 69, "magnetic_order": "ferrimagnetic"}, "notes_on_the_results": {"notes": ["With 2% less and more volume (steps of 0.02 in ln V), and the shape and atoms relaxed, in the same magnetic order, the pressure changes by +1.97 and −1.81 GPa, which is a bulk modulus of 94.4 GPa. Each 1% of volume changes a by 0.38% and c by 0.24%.", "The integral of the spin density's size, which is 1.33 μB per atom, changes by −2.23% when squeezed and by +2.20% when stretched, so d ln m/d ln V is 1.11. The net moment changes by +0.010 and −0.010 μB per formula unit."]}, "run_times": {"this_property": ["r²SCAN relaxation in a fixed cell, 7 runs (4 atoms, 2,700 k-points, spin-polarised): from 13 s (2 steps) to 32 s (3 steps) on 16 vCPUs (Intel Xeon), summing to 2.2 min."]}}